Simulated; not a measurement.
{"formula": "BaGdAuSe3", "space_group": "Cmcm", "property": "infrared spectrum", "method": {"name": "r²SCAN+rVV10, from the harmonic vibrations at Γ and the Born charges, with those charges from Berry phases, and with the electronic permittivity in PBEsol", "program": "dft", "known_error": "In our tests of r²SCAN on 200 measured infrared and Raman lines of 41 crystals, half of the frequencies were within 1.6% and nine in ten within 7%, soft ones worst, but no intensity was compared with a measurement; none of those tests was on a magnet."}, "notes": ["By symmetry, the optical modes are 5Ag + 4B1g + B2g + 5B3g, seen in Raman spectra alone; 6B1u + 6B2u + 4B3u, seen in infrared spectra alone; and 2Au, seen in neither.", "Only a few kinds of bond are examined in naming a mode's motion, so it may also stretch others.", "The magnetic order has less symmetry than the atoms, and the modes are averaged over its domains, so any splitting that it causes is left out.", "The lines are at their harmonic, transverse frequencies. Stability away from Γ wasn't calculated. Intensities are areas, averaged over directions and for a mole of the formula as it's written. A relative one has the largest as 100, and is null where symmetry forbids the line. Brackets give the direction of the field that is absorbed. Only the main shares of the kinetic energy are given.", "The values leave out spin–orbit coupling.", "The remaining notes are on the crystal's structure and ground state.", "The gap in r²SCAN+rVV10 is typically 20 to 30% too narrow, by our tests.", "r²SCAN+rVV10 can choose the wrong magnetic order, or give one to a crystal that really has none."], "caution": "Some of these results are doubtful; see the notes after them.", "structure": {"cell": {"a": 4.235, "b": 14.117, "c": 10.712}, "sites": [["Ba", "4c", 0, 0.2484, 0.25], ["Gd", "4a", 0, 0, 0], ["Au", "4c", 0, 0.5356, 0.25], ["Se", "4c", 0, 0.9208, 0.25], ["Se", "8f", 0, 0.3607, 0.5507]], "relaxed_in": "r²SCAN+rVV10", "starting_structure": "a measured one from the Crystallography Open Database"}, "values": {"infrared_active_lines": 16, "strongest_line_cm-1": 117, "its_intensity_km_per_mol": 371, "total_intensity_km_per_mol": 1188, "highest_polar_longitudinal_frequency_cm-1": 186, "lines": [{"frequency_cm-1": 7, "symmetry": "B3u (∥ a)", "relative_intensity": 0, "raman_active": false, "kinetic_energy": "Au 64%, Se 19%, Gd 16%"}, {"frequency_cm-1": 19, "symmetry": "B1g", "relative_intensity": null, "raman_active": true, "kinetic_energy": "Au 91%"}, {"frequency_cm-1": 43, "symmetry": "Ag", "relative_intensity": null, "raman_active": true, "kinetic_energy": "Au 77%"}, {"frequency_cm-1": 43, "symmetry": "B1u (∥ c)", "relative_intensity": 2, "raman_active": false, "kinetic_energy": "Ba 33%, Se 29%, Gd 27%"}, {"frequency_cm-1": 48, "symmetry": "Au", "relative_intensity": null, "raman_active": false, "kinetic_energy": "Gd 61%, Se 39%"}, {"frequency_cm-1": 49, "symmetry": "B3g", "relative_intensity": null, "raman_active": true, "kinetic_energy": "Au 86%"}, {"frequency_cm-1": 52, "symmetry": "B1u (∥ c)", "relative_intensity": 0, "raman_active": false, "kinetic_energy": "Au 42%, Gd 36%, Se 21%"}, {"frequency_cm-1": 59, "symmetry": "B2u (∥ b)", "relative_intensity": 0, "raman_active": false, "kinetic_energy": "Au 60%, Gd 20%, Se 17%"}, {"frequency_cm-1": 67, "symmetry": "B1g", "relative_intensity": null, "raman_active": true, "kinetic_energy": "Ba 81%, Se 16%"}, {"frequency_cm-1": 68, "symmetry": "B3g", "relative_intensity": null, "raman_active": true, "kinetic_energy": "Ba 88%"}, {"frequency_cm-1": 78, "symmetry": "B3u (∥ a)", "relative_intensity": 0, "raman_active": false, "kinetic_energy": "Ba 65%, Gd 30%"}, {"frequency_cm-1": 83, "symmetry": "Ag", "relative_intensity": null, "raman_active": true, "kinetic_energy": "Ba 82%"}, {"frequency_cm-1": 84, "symmetry": "B1u (∥ c)", "relative_intensity": 8, "raman_active": false, "kinetic_energy": "Ba 45%, Gd 27%, Se 23%"}, {"frequency_cm-1": 99, "symmetry": "B2u (∥ b)", "relative_intensity": 36, "raman_active": false, "kinetic_energy": "Ba 72%, Se 20%"}, {"frequency_cm-1": 110, "symmetry": "B2u (∥ b)", "relative_intensity": 2, "raman_active": false, "kinetic_energy": "Gd 74%, Se 21%"}, {"frequency_cm-1": 112, "symmetry": "Au", "relative_intensity": null, "raman_active": false, "kinetic_energy": "Se 61%, Gd 39%"}, {"frequency_cm-1": 116, "symmetry": "B2g", "relative_intensity": null, "raman_active": true, "kinetic_energy": "Se 100%"}, {"frequency_cm-1": 117, "symmetry": "B3u (∥ a)", "relative_intensity": 100, "raman_active": false, "kinetic_energy": "Se 56%, Gd 32%"}, {"frequency_cm-1": 121, "symmetry": "B1g", "relative_intensity": null, "raman_active": true, "kinetic_energy": "Se 87%"}, {"frequency_cm-1": 126, "symmetry": "B1u (∥ c)", "relative_intensity": 89, "raman_active": false, "kinetic_energy": "Se 53%, Gd 43%"}, {"frequency_cm-1": 131, "symmetry": "B3g", "relative_intensity": null, "raman_active": true, "kinetic_energy": "Se 92%"}, {"frequency_cm-1": 141, "symmetry": "Ag", "relative_intensity": null, "raman_active": true, "kinetic_energy": "Se 91%"}, {"frequency_cm-1": 146, "symmetry": "B1g", "relative_intensity": null, "raman_active": true, "kinetic_energy": "Se 91%", "motion": "stretches Au–Se"}, {"frequency_cm-1": 147, "symmetry": "B3u (∥ a)", "relative_intensity": 15, "raman_active": false, "kinetic_energy": "Se 91%", "motion": "stretches Au–Se"}, {"frequency_cm-1": 148, "symmetry": "Ag", "relative_intensity": null, "raman_active": true, "kinetic_energy": "Se 91%", "motion": "stretches Au–Se"}, {"frequency_cm-1": 149, "symmetry": "B1u (∥ c)", "relative_intensity": 20, "raman_active": false, "kinetic_energy": "Se 61%, Gd 38%"}, {"frequency_cm-1": 153, "symmetry": "B2u (∥ b)", "relative_intensity": 39, "raman_active": false, "kinetic_energy": "Gd 52%, Se 46%"}, {"frequency_cm-1": 164, "symmetry": "B3g", "relative_intensity": null, "raman_active": true, "kinetic_energy": "Se 96%"}, {"frequency_cm-1": 164, "symmetry": "B2u (∥ b)", "relative_intensity": 4, "raman_active": false, "kinetic_energy": "Se 80%, Gd 16%"}, {"frequency_cm-1": 172, "symmetry": "B1u (∥ c)", "relative_intensity": 0, "raman_active": false, "kinetic_energy": "Se 80%", "motion": "stretches Au–Se"}, {"frequency_cm-1": 175, "symmetry": "B3g", "relative_intensity": null, "raman_active": true, "kinetic_energy": "Se 88%", "motion": "stretches Au–Se"}, {"frequency_cm-1": 178, "symmetry": "B2u (∥ b)", "relative_intensity": 3, "raman_active": false, "kinetic_energy": "Se 84%", "motion": "stretches Au–Se"}, {"frequency_cm-1": 184, "symmetry": "Ag", "relative_intensity": null, "raman_active": true, "kinetic_energy": "Se 97%", "motion": "stretches Au–Se"}]}, "ground_state": {"method": "r²SCAN+rVV10", "program": "dft", "energy_above_hull_meV_per_atom": 3, "magnetic_order": "antiferromagnetic"}, "notes_on_the_results": {"notes": ["HSE06 gave no electronic permittivity. The response to a field didn't converge with the k-points of our usual mesh, and no finer one was run. So PBEsol stood in for HSE06. In our tests PBEsol+U's value was 8 to 34% above HSE06's in seven magnets, and 81% in one with a narrow gap, so it doesn't compare well with another crystal's in HSE06.", "The second strongest line, at 126 cm⁻¹, is 89% as strong as the strongest, so a small error could make them change places.", "The Born charges, as means over directions and each element's atoms, are 3.01 for Ba, 3.78 for Gd, 0.67 for Au and −2.48 for Se. A line's dipole needn't follow from the mean Born charges, since their principal values run from 2.25 to 4.67 for Gd and from −3.11 to −2.09 for Se.", "The polar mode at 7 cm⁻¹ is so soft that a small error in the forces would move it far.", "The lowest vibration at Γ, at 7 cm⁻¹, is too near zero to tell whether the crystal would distort."]}, "run_times": {"this_property": ["r²SCAN+rVV10 finite-difference Γ-point phonons with their ground state (24 atoms, 24 k-points, spin-polarised): 25 min on 16 vCPUs (AMD EPYC).", "r²SCAN+rVV10 single point with Berry-phase polarisation, 22 runs (24 atoms, 48 k-points, spin-polarised): 41 to 86 s each on 16 vCPUs (AMD EPYC), summing to 25 min.", "HSE06 single point (24 atoms, 8 k-points, spin-polarised): 66 s on 16 vCPUs (AMD EPYC).", "HSE06 DFPT permittivity and Born charges with their ground state (24 atoms, 8 k-points, spin-polarised): 64 min on 32 vCPUs (AMD EPYC).", "PBEsol single point (24 atoms, 20 k-points, spin-polarised): 43 s on 4 vCPUs (AMD EPYC).", "PBEsol single point (24 atoms, 60 k-points, spin-polarised): 29 s on 16 vCPUs (AMD EPYC).", "PBEsol single point with band energies, 2 runs (24 atoms, 60 k-points, spin-polarised): 35 s (bands at 10 k-points) and 1.7 min (bands at 89 k-points) on 16 vCPUs (AMD EPYC).", "PBEsol DFPT permittivity and Born charges with their ground state (24 atoms, 40 k-points, further k-points of its own for the field's response, spin-polarised): 13 min on 16 vCPUs (AMD EPYC).", "Together these used 52 vCPU-hours."]}}